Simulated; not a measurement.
{"title": "Selective deposition: binding and first reactions of BuCHCH₂ [1-hexene] on amorphous Al₂O₃ with 7.2 OH per nm²", "notation": "A star marks what is bound to the surface. ·H marks a molecule or ligand that has taken up a hydrogen.", "series": [{"series": "Selective deposition: BuCHCH₂ [1-hexene] on each surface", "what_changes": "the surface"}, {"series": "Selective deposition: each inhibitor on amorphous Al₂O₃ with 7.2 OH per nm²", "what_changes": "the inhibitor"}], "method": {"slab": "The slab was cut from a glass that the learned potential PET-MAD-S 1.6 quenched from the melt, and that r²SCAN+rVV10 relaxed to zero stress. Its lower part is held, and carries three split water molecules. That potential placed the water, and annealed the slab, and r²SCAN+rVV10 then chose among several forms. For this record DFT relaxed all but the 52 held atoms of the slab's 111 (Al₃₆H₁₄O₆₁), in a periodic cell of 10.36 by 10.70 Å at 90° (1.11 nm²) that is 32.5 Å high.", "dft": "Plane-wave PAW DFT, with a cutoff of 540 eV (around which the plane waves fade out), the Γ point alone, Gaussian smearing of 0.01 eV and a dipole correction. Each gas is one molecule in a box, at the same cutoff. Structures were converged on r²SCAN+rVV10's own forces, to 0.03 eV/Å unless a doubt says otherwise, by our optimiser, in which a learned potential only chooses the next point. Each energy is then a single point with a search for lower electronic states, magnetic ones included. The values in HSE06-D3(BJ), optB88-vdW, rev-vdW-DF2 and ωB97M-V are such single points on r²SCAN+rVV10's structures, and not those methods' own minima or saddles.", "search_for_poses": "Poses of the whole molecule were proposed by the learned potential PET-MAD-S 1.6.0 and another learned potential, from 240 starts and by brief heating. DFT relaxed 7 of the lowest. The bound state is the lowest that stayed whole, of those and of the reactions' own starts, and a lower one may exist.", "search_for_reactions": "The sorts of reaction were chosen by rule, from the molecule's groups and the face's sites. Each was searched with the potential PET-MAD (PET-MAD-S 1.6, learned from r²SCAN without spin), with D3(BJ) added, from many docked starts at a few sites of each kind and from the lowest poses, by climbing from half-made bonds and by driving them. A second search with a learned potential proposed further paths. DFT followed the likeliest paths of the likeliest sorts, going by their tops and by how firmly their products are held. A product is its own path's, and a lower one may lie at another site. A saddle has a negative curvature in DFT, and was followed down on both sides. No barrier was searched for between the gas, the bound state and a path's own start, unless its outcome or doubts say so. A lower path, or another reaction altogether, may exist.", "warnings": "The optimiser's points go through the program's interface for dynamics, which can warn of a trajectory's energy whenever the search jumps to an unrelated structure. A real change of electronic state at a given structure shows against its single point, and is then listed as a doubt.", "states": "All of these are r²SCAN+rVV10's, unless a key names another method. An atom's number is its place in the cell, and a bonded neighbour is any atom within about 1.3 times the sum of the covalent radii, which at a saddle can be a mere contact. Energies count from the surface before the step, with any arriving gas far away. An imaginary wavenumber is from DFT's curvature along a direction that the optimiser's model gave, so its size is a lower limit. A slab's gap and edges are those of the whole thin slab at its k-points, surface states and underside included, so they aren't the material's own. Where a molecule has no bound empty level, its LUMO is a state of its box. The dipole is the whole cell's, and is positive where its positive end is on top. Lists of vibrations hold the other atoms still, and so can give a smaller imaginary one. Positions are those of the molecule and the atoms that hold it, with the vacuum along +z."}, "known_errors": ["This method's transition states missed our check against measurements: r²SCAN+rVV10 put 18 of 19, mostly of small molecules on silicon and metals, lower against the gas than experiments do, and was off by 0.38 eV on average (76% of their mean size, or 3.7 decades in a rate at 250 °C), and rev-vdW-DF2 by 0.30 eV (59%). A second check judged r²SCAN+rVV10's mean errors by pass marks that we fixed beforehand. Its measurements are mostly of small molecules, and its desorptions mostly of weakly bound ones, near 200 K. The 55 free-energy barriers to desorption from metals were 22% off, mostly too high, which passes, but is no better than guessing one value for all (rev-vdW-DF2 was 30% off, mostly too low, and misses). Without Au and Ag r²SCAN+rVV10's error is 32%, which would miss. The 31 on bare oxides and graphite were 18% off, which passes (rev-vdW-DF2 was 29% off, and misses). The 20 prefactors of desorption were 1.5 decades off, mostly too high, which only just passes, but is no better than guessing one value for all. The 16 free-energy barriers to a first reaction on metals were 26% off, mostly too low, which misses (rev-vdW-DF2 was 26% off, mostly too low, and misses). The 14 free-energy barriers to a layer's decomposition on metals were 51% off, mostly too high, which misses, and is no better than guessing one value for all (rev-vdW-DF2 was 50% off, and misses). The worst was four times too high, in a perfect layer that left its fragments no free site, and 3 more layers gave no value. The 10 chances that a precursor reacts at a collision were 4.2 decades off, too high in 8, which misses, and is no better than guessing one value for all (rev-vdW-DF2 was 4.0 decades off, too high in 8, and misses). About half of those references are our estimates from the dose that saturates a face, whereas the calculation is for its best site. The 12 chances that H₂ or CH₄ reacts at a collision with a metal were 1.6 decades off, too high in 12, which passes (rev-vdW-DF2 was 1.0 decades off, too high in 10, and passes). The 43 full layers' densities were 27% off, which misses. On metals the outcome was right for 42 of 43 molecules that react on heating, and 18 of 27 that leave whole, which misses. Another 5 of its slowest cases hadn't ended. No rate was checked for a precursor of Mo, Ru or Hf, on a native oxide, or for any precursor on a layer.", "In r²SCAN+rVV10, 39 bound states moved by 0.02 eV on average (1% of the binding), and by 0.2 eV at most. The tops of 34 fastest reactions moved by 0.11 eV (11% of the barrier): four were lower by 0.1 to 0.5 eV, and three were higher, the worst by 0.8 and 1.2 eV. Once a slower reaction's top fell by 0.5 eV, which made it the fastest. Both searches share their potentials and their rules for sites, so they can miss the same path.", "Outside the rates, energies are electronic ones, extrapolated to no smearing, with no zero-point, thermal or entropy terms and no spin–orbit coupling. They hold for this slab and coverage, and the slab's size wasn't varied for this case.", "The face is one ideal slab, without steps, defects or impurities other than any that its description names, and it carries one such molecule in each cell.", "These are calculated steps on ideal slabs, and no forecast of whether or where a film grows, even where the methods agree. A rule that we built on such steps called 22 of 50 published cases of selective deposition rightly (44%), where always saying “no selectivity” gets 25.", "The Al₂O₃ slab isn't in its lowest form. The values here count from the slab as it was prepared, unless they say otherwise."], "doubts": ["This is one patch of 1.1 nm² of one glass, whose sites differ from each other and from other patches'."], "binding": {"value": {"quantity": "adsorption energy, which is negative where it binds. With its sign turned it's the barrier to desorption, if none lies in the way of adsorption", "eV": {"r²SCAN+rVV10": -0.74, "HSE06-D3(BJ)": -0.85, "optB88-vdW": -0.9, "rev-vdW-DF2": -0.68, "ωB97M-V": -0.78}, "agreement": "The slab's 5 methods with dispersion agree on the sign, and span 0.22 eV, or 30% of r²SCAN+rVV10's value."}, "relaxed_poses_above_the_lowest_in_r²SCAN+rVV10_eV": "0.00, 0.00, 0.02, 0.02, 0.02, 0.03, 0.70 (it reacted). These are the relaxations' own energies, before any search for a lower magnetic state.", "shortest_distances_Å": {"its C to the face's H": 2.29}, "states": {"the surface alone": {"bonded_neighbours_Å": {"H101": "O100 0.96"}, "bader_charges_e": {"H101": 0.61}, "gap_eV": {"r²SCAN+rVV10": 4.59, "HSE06-D3(BJ)": 5.68}, "band_edges_from_the_vacuum_eV": {"r²SCAN+rVV10": {"highest_filled": -6.72, "lowest_empty": -2.14}, "HSE06-D3(BJ)": {"highest_filled": -7.6, "lowest_empty": -1.92}}, "dipole_e_Å": -0.24}, "the free molecule": {"bonded_neighbours_Å": {"C112": "H118 1.08, H119 1.08, C113 1.33", "C113": "H120 1.09, C112 1.33, C114 1.49"}, "bader_charges_e": {"C112": -0.05, "C113": -0.03}, "homo_lumo_gap_eV": {"r²SCAN+rVV10": 5.89, "HSE06-D3(BJ)": 6.5}}, "the bound molecule": {"bonded_neighbours_Å": {"H101": "O100 0.97", "C112": "H119 1.09, H118 1.09, C113 1.33", "C113": "H120 1.09, C112 1.33, C114 1.49"}, "bader_charges_e": {"H101": 0.62, "C112": -0.08, "C113": -0.05, "sum over the atoms from the gas": 0.04}, "gap_eV": {"r²SCAN+rVV10": 4.57, "HSE06-D3(BJ)": 5.51}, "dipole_e_Å": -0.17}}, "vibrations": {"method": "r²SCAN+rVV10, harmonic, with imaginary wavenumbers written as negative", "moving_atoms": "C6H12", "zero_point_energy_less_the_reactants_eV": 0.02, "wavenumbers_per_cm": [3191, 3126, 3105, 3075, 3070, 3059, 3037, 3029, 3003, 2996, 2995, 2974, 1680, 1501, 1494, 1481, 1471, 1460, 1446, 1394, 1386, 1348, 1336, 1324, 1320, 1258, 1232, 1190, 1114, 1071, 1055, 1032, 1014, 943, 930, 921, 844, 832, 740, 647, 487, 393, 313, 285, 247, 160, 113, 104, 81, 73, 59, 53, 41, 28]}, "positions_Å": "O100 7.61 1.55 16.39; H101 6.93 1.75 17.05; C112 5.15 1.53 18.47; C113 4.98 2.68 17.81; C114 5.18 4.05 18.38; C115 4.00 4.98 18.06; C116 2.67 4.51 18.64; C117 1.52 5.44 18.28; H118 4.96 0.57 18.00; H119 5.45 1.51 19.51; H120 4.67 2.65 16.77; H121 5.34 3.99 19.46; H122 6.09 4.48 17.95; H123 3.91 5.05 16.97; H124 4.24 5.98 18.42; H125 2.76 4.43 19.73; H126 2.46 3.50 18.27; H127 1.71 6.46 18.63; H128 1.37 5.49 17.19; H129 0.58 5.12 18.72"}, "reactions": [{"sort": "addition of the face's O–H across its C=C bond", "equation": "O–H* + BuCHCH₂ → O–(BuCHCH₂·H)*", "reacting_bonds": {"where_the_path's_search_began": "at an OH bonded to two Al, with the proton of a neighbour, an OH bonded to one Al", "bonds_to_form": ["H107–C112", "C113–O100"], "bonds_to_break": ["O106–H107"], "pairs_that_the_search_drew_together": ["H101–O106"], "bonds_free_to_break_or_stay": ["O100–H101"]}, "outcome": "One saddle was found on the path. At the path's start a proton had already moved. Driven back in DFT, that crossed a saddle at about +0.56 eV in r²SCAN+rVV10, which isn't clearly above the rest of the path.", "values": [{"quantity": "barrier, from the bound molecule to the highest saddle", "eV": {"r²SCAN+rVV10": 1.48, "HSE06-D3(BJ)": 1.71, "optB88-vdW": 1.49, "rev-vdW-DF2": 1.45, "ωB97M-V": 1.83}, "agreement": "The slab's 5 methods with dispersion span 0.38 eV, or 26% of r²SCAN+rVV10's value."}, {"quantity": "energy of the highest saddle, from the reactants apart", "eV": {"r²SCAN+rVV10": 0.74, "HSE06-D3(BJ)": 0.86, "optB88-vdW": 0.59, "rev-vdW-DF2": 0.76, "ωB97M-V": 1.05}, "agreement": "The slab's 5 methods with dispersion agree on the sign, and span 0.46 eV, or 62% of r²SCAN+rVV10's value."}, {"quantity": "reaction energy with all the products on the surface, from the reactants apart", "eV": {"r²SCAN+rVV10": -1.01, "HSE06-D3(BJ)": -1.06, "optB88-vdW": -1.08, "rev-vdW-DF2": -0.89, "ωB97M-V": -1.02}, "agreement": "The slab's 5 methods with dispersion agree on the sign, and span 0.19 eV, or 19% of r²SCAN+rVV10's value."}], "states": [{"state": "the path's start", "is": "a minimum", "energy_eV": 0.29, "lengths_Å": {"H107–C112": 2.0, "C113–O100": 3.21, "O106–H107": 0.99, "H101–O106": 0.97, "O100–H101": 3.62}, "bonded_neighbours_Å": {"O100": "Al75 1.73, Al84 1.75", "H101": "O106 0.97", "O106": "H101 0.97, H107 0.99, Al75 1.91", "H107": "O106 0.99", "C112": "H118 1.08, H119 1.09, C113 1.34", "C113": "H120 1.09, C112 1.34, C114 1.49"}, "bader_charges_e": {"O100": -1.68, "H101": 0.63, "O106": -1.29, "H107": 0.62, "C112": -0.12, "C113": -0.02, "sum over the atoms from the gas": 0.04}, "gap_eV": {"r²SCAN+rVV10": 4.62, "HSE06-D3(BJ)": 5.64}, "dipole_e_Å": 0.19}, {"state": "the saddle", "is": "a saddle", "energy_eV": 0.74, "lengths_Å": {"H107–C112": 1.36, "C113–O100": 2.22, "O106–H107": 1.25, "H101–O106": 0.96, "O100–H101": 3.57}, "angles_deg": {"O106–H107–C112": 177, "H101–O100–C113": 79}, "imaginary_wavenumber_per_cm": 852, "bonded_neighbours_Å": {"O100": "Al84 1.77, Al75 1.77", "H101": "O106 0.96", "O106": "H101 0.96, H107 1.25, Al75 1.81", "H107": "O106 1.25, C112 1.36", "C112": "H118 1.09, H119 1.09, H107 1.36, C113 1.39", "C113": "H120 1.08, C112 1.39, C114 1.49"}, "bader_charges_e": {"O100": -1.57, "H101": 0.6, "O106": -1.31, "H107": 0.46, "C112": -0.18, "C113": 0.07, "sum over the atoms from the gas": 0.13}, "gap_eV": {"r²SCAN+rVV10": 4.17, "HSE06-D3(BJ)": 5.11}, "dipole_e_Å": 0.19}, {"state": "the path's end", "is": "a minimum", "energy_eV": -1.01, "lengths_Å": {"H107–C112": 1.09, "C113–O100": 1.46, "O106–H107": 2.4, "H101–O106": 0.96, "O100–H101": 3.74}, "bonded_neighbours_Å": {"O100": "C113 1.46, Al84 1.84, Al75 1.90", "H101": "O106 0.96", "O106": "H101 0.96, Al75 1.72", "H107": "C112 1.09", "C112": "H107 1.09, H119 1.09, H118 1.09, C113 1.52", "C113": "H120 1.10, O100 1.46, C114 1.52, C112 1.52"}, "bader_charges_e": {"O100": -1.45, "H101": 0.57, "O106": -1.42, "H107": 0.04, "C112": 0.03, "C113": 0.49, "sum over the atoms from the gas": 0.54}, "gap_eV": {"r²SCAN+rVV10": 4.55, "HSE06-D3(BJ)": 5.64}, "dipole_e_Å": -0.08}], "vibrations_at_its_top": {"method": "r²SCAN+rVV10, harmonic, with imaginary wavenumbers written as negative", "moving_atoms": "C6H14AlO2", "zero_point_energy_less_the_reactants_eV": -0.05, "wavenumbers_per_cm": [3828, 3189, 3156, 3112, 3096, 3084, 3068, 3023, 3016, 3011, 3000, 2976, 2947, 1556, 1494, 1492, 1484, 1478, 1468, 1438, 1422, 1391, 1383, 1340, 1330, 1310, 1308, 1280, 1240, 1233, 1170, 1117, 1100, 1061, 1028, 1014, 955, 928, 898, 846, 826, 776, 741, 732, 669, 629, 604, 553, 518, 517, 448, 385, 366, 348, 323, 307, 277, 242, 233, 158, 144, 143, 115, 109, 75, 64, 48, 37, -859]}, "positions_Å": {"the saddle": "Al75 8.96 2.47 15.80; Al84 8.04 0.03 15.73; O100 7.59 1.57 16.49; H101 10.53 3.37 17.39; O106 10.08 2.54 17.22; H107 9.41 2.18 18.21; C112 8.65 1.77 19.25; C113 7.38 1.60 18.69; C114 6.37 2.69 18.75; C115 5.12 2.55 17.90; C116 4.41 1.21 18.03; C117 2.98 1.25 17.52; H118 9.18 0.89 19.59; H119 8.78 2.66 19.87; H120 7.03 0.60 18.48; H121 6.07 2.71 19.81; H122 6.87 3.65 18.57; H123 5.37 2.73 16.85; H124 4.42 3.35 18.20; H125 4.41 0.89 19.08; H126 4.99 0.44 17.49; H127 2.37 1.92 18.14; H128 2.93 1.63 16.50; H129 2.51 0.26 17.54", "the path's end": "Al75 9.20 2.51 15.93; Al84 8.18 -0.06 15.70; O100 7.84 1.44 16.72; H101 11.04 3.33 17.08; O106 10.36 2.66 17.19; H107 9.09 2.19 19.17; C112 8.59 1.23 19.06; C113 7.41 1.33 18.11; C114 6.50 2.50 18.48; C115 5.14 2.52 17.79; C116 4.37 1.21 17.92; C117 2.92 1.33 17.51; H118 9.34 0.52 18.71; H119 8.22 0.90 20.04; H120 6.83 0.40 18.16; H121 6.36 2.45 19.56; H122 7.06 3.43 18.28; H123 5.26 2.76 16.73; H124 4.55 3.33 18.22; H125 4.43 0.85 18.96; H126 4.87 0.43 17.33; H127 2.37 2.00 18.17; H128 2.83 1.76 16.50; H129 2.41 0.36 17.51"}}], "rates": {"about": "Rates are by transition-state theory, from each named method's energies on r²SCAN+rVV10's structures, with a value for each temperature. The spread is the range of the methods' logarithms. rev-vdW-DF2 and optB88-vdW are close kin, so their agreement shows little. Gases are ideal, with their translation, rigid rotation, symmetry number and spin. Calculated vibrations are r²SCAN+rVV10's harmonic ones, of the whole molecule and of the surface's light atoms that it engages. A small imaginary one counts as real, and any under 50 cm⁻¹ is raised to that. Every site is taken to cover 0.2 nm², to match the calculated one, to ignore its neighbours and to trap each molecule that strikes it while it's empty. Desorption follows from that by detailed balance. “At once” marks a constant over kT/h, about 10¹³ s⁻¹, where this theory fails and no spread is given. A reaction's rate is how fast an unreacted site is converted for good, if that were its only reaction. A product can fall back until its by-product leaves, or until a further step uses it up, which is assumed to take a second. Only the time that a site spends unreacted is counted, so a rate can exceed that step's. The rate includes the wait for a molecule, so it can't exceed the collisions, and methods that all reach that limit may still differ on the barrier. Tunnelling, other conformers and a weakly bound molecule's free gliding are left out, so the spread isn't the whole error. These are single steps on an ideal face, and not rates of growth.", "celsius": [150, 250, 350, 450], "gas_pressure_Pa": 10, "log10_collisions_with_a_site_per_second": [4.4, 4.4, 4.4, 4.3], "the_whole_molecule": {"vibrations": "calculated", "entropy_of_adsorption_J_per_mol_K_at_250_C_and_1_bar": -166, "desorption": {"log10_prefactor_per_second_at_250_C": 16.8, "arrhenius_activation_energy_eV_at_250_C": {"r²SCAN+rVV10": 0.63, "rev-vdW-DF2": 0.58, "optB88-vdW": 0.8, "HSE06-D3(BJ)": 0.74, "ωB97M-V": 0.68}, "log10_rate_constant_per_second": {"r²SCAN+rVV10": [9.3, 10.8, 11.7, 12.4], "rev-vdW-DF2": [9.9, 11.3, 12.2, 12.8], "optB88-vdW": [7.3, 9.2, 10.4, 11.2], "HSE06-D3(BJ)": [8.0, 9.7, 10.8, 11.6], "ωB97M-V": [8.8, 10.3, 11.4, 12.1], "spread": [2.6, 2.1, 1.8, 1.6]}}, "log10_share_of_sites_taken_if_it_did_not_react": {"r²SCAN+rVV10": [-4.9, -6.4, -7.4, -8.1], "rev-vdW-DF2": [-5.5, -6.9, -7.8, -8.4], "optB88-vdW": [-2.9, -4.8, -6.0, -6.9], "HSE06-D3(BJ)": [-3.6, -5.3, -6.5, -7.3], "ωB97M-V": [-4.3, -5.9, -7.0, -7.8], "spread": [2.6, 2.1, 1.8, 1.5]}}, "reactions": [{"equation": "O–H* + BuCHCH₂ → O–(BuCHCH₂·H)*", "note": "By r²SCAN+rVV10 at 350 °C its product mostly falls back, so its rate rests on the assumed further step, and would be higher if that is quicker.", "vibrations": "calculated", "over_its_transition_state_from_the_bound_molecule": {"log10_prefactor_per_second_at_250_C": 10.5, "arrhenius_activation_energy_eV_at_250_C": {"r²SCAN+rVV10": 1.36, "rev-vdW-DF2": 1.32, "optB88-vdW": 1.37, "HSE06-D3(BJ)": 1.59, "ωB97M-V": 1.71}, "log10_rate_constant_per_second": {"r²SCAN+rVV10": [-5.7, -2.6, -0.5, 1.0], "rev-vdW-DF2": [-5.3, -2.3, -0.2, 1.2], "optB88-vdW": [-5.9, -2.8, -0.6, 0.9], "HSE06-D3(BJ)": [-8.4, -4.8, -2.4, -0.6], "ωB97M-V": [-9.9, -6.0, -3.4, -1.5], "spread": [4.6, 3.7, 3.2, 2.7]}}, "log10_reverse_rate_constant_per_second": {"r²SCAN+rVV10": [-5.7, -2.1, 0.4, 2.2], "rev-vdW-DF2": [-4.5, -1.1, 1.2, 2.9], "optB88-vdW": [-4.7, -1.2, 1.1, 2.8], "HSE06-D3(BJ)": [-7.6, -3.6, -0.9, 1.1], "ωB97M-V": [-9.5, -5.1, -2.2, 0.0], "spread": [5.0, 4.0, 3.4, 2.9]}, "log10_rate_of_first_reaching_its_product_per_site_per_second": {"r²SCAN+rVV10": [-10.6, -9.0, -7.9, -7.1], "rev-vdW-DF2": [-10.8, -9.2, -8.0, -7.2], "optB88-vdW": [-8.8, -7.5, -6.7, -6.0], "HSE06-D3(BJ)": [-12.0, -10.1, -8.8, -7.9], "ωB97M-V": [-14.2, -11.9, -10.4, -9.2], "spread": [5.4, 4.4, 3.7, 3.2]}, "log10_rate_per_site_per_second": {"r²SCAN+rVV10": [-10.6, -9.0, -8.4, -9.3], "rev-vdW-DF2": [-10.8, -9.2, -9.3, -10.1], "optB88-vdW": [-8.8, -7.5, -7.8, -8.8], "HSE06-D3(BJ)": [-12.0, -10.1, -8.9, -9.0], "ωB97M-V": [-14.2, -11.9, -10.4, -9.5], "spread": [5.4, 4.4, 2.6, 1.3]}}]}, "run_times": ["placing of the adsorbate's starts, by geometry alone: 4 s on 4 vCPUs (AMD EPYC).", "relaxations with a learned potential, and not DFT, 2 runs (129 atoms): 2 to 61 s each on one shared H100.", "anneals by molecular dynamics, and relaxations with a learned potential, and not DFT, 2 runs (129 atoms): 40 to 44 s each on one shared H100.", "search for poses with the learned potential PET-MAD-S 1.6.0 and D3 (129 atoms): 1,874 s on 16 vCPUs (AMD EPYC).", "r²SCAN+rVV10 relaxation, with the learned potential PET-MAD choosing the steps, 11 runs (111 to 129 atoms): 35 to 173 s each on 16 vCPUs (AMD EPYC, Intel Xeon).", "r²SCAN+rVV10 single point, with a search for lower electronic states, 8 runs (111 to 129 atoms): 40 to 147 s each on 16 vCPUs (AMD EPYC, Intel Xeon).", "r²SCAN+rVV10 relaxation of a molecule in the DFT code, with the learned potential PET-MAD choosing the steps (18 atoms): 27 s on 8 vCPUs (AMD EPYC).", "r²SCAN+rVV10 single point of a molecule in the DFT code, with a search for lower electronic states (18 atoms): 48 s on 8 vCPUs (AMD EPYC).", "search for the step's paths with the learned potential PET-MAD and D3(BJ) (129 atoms): 6,836 s on 16 vCPUs (AMD EPYC).", "first guesses at the step's saddles with the learned potential PET-MAD and D3(BJ) (129 atoms): 797 s on 16 vCPUs (AMD EPYC).", "searches for saddles and their ends with a learned potential, and not DFT, 3 runs (129 atoms): 40 to 161 s each on one shared H100.", "turning groups about their bonds, with no energies: 4 s on 4 vCPUs (AMD EPYC).", "checks of the proposed structures with the learned potential PET-MAD and D3(BJ) (129 atoms): 258 s on 8 vCPUs (AMD EPYC).", "r²SCAN+rVV10 search for saddles and their ends in the DFT code, with the learned potential PET-MAD choosing the steps (129 atoms): 1,740 s on 32 vCPUs (Intel Xeon).", "rev-vdW-DF2 single point of a molecule in the DFT code, with a search for lower electronic states (18 atoms): 37 s on 8 vCPUs (Intel Xeon).", "optB88-vdW single point of a molecule in the DFT code, with a search for lower electronic states (18 atoms): 38 s on 8 vCPUs (Intel Xeon).", "HSE06-D3(BJ) single point of a molecule in the DFT code, with a search for lower electronic states (18 atoms): 50 s on 8 vCPUs (Intel Xeon).", "ωB97M-V single point of a molecule in the DFT code, with a search for lower electronic states (18 atoms): 172 s on 8 vCPUs (Intel Xeon).", "rev-vdW-DF2 single point, with a search for lower electronic states, 2 runs (111 to 129 atoms): 29 to 100 s each on 16 vCPUs (AMD EPYC, Intel Xeon).", "optB88-vdW single point, with a search for lower electronic states, 2 runs (111 to 129 atoms): 47 to 49 s each on 16 vCPUs (AMD EPYC, Intel Xeon).", "HSE06-D3(BJ) single point, with a search for lower electronic states (111 atoms): 15 s on one H200.", "ωB97M-V single point, with a search for lower electronic states (111 atoms): 27 s on one H200.", "rev-vdW-DF2 single points on 3 structures in the DFT code, with a search for lower electronic states (129 atoms): 151 s on 16 vCPUs (AMD EPYC).", "optB88-vdW single points on 3 structures in the DFT code, with a search for lower electronic states (129 atoms): 326 s on 16 vCPUs (Intel Xeon).", "HSE06-D3(BJ) single points on 3 structures in the DFT code, with a search for lower electronic states (129 atoms): 1,340 s on 16 vCPUs (Intel Xeon).", "ωB97M-V single points on 3 structures in the DFT code, with a search for lower electronic states (129 atoms): 2,575 s on 16 vCPUs (Intel Xeon).", "r²SCAN+rVV10 force constants by finite differences in the DFT code, 8 runs (111 to 129 atoms): 166 to 1,793 s each on 16 vCPUs (AMD EPYC, Intel Xeon).", "r²SCAN+rVV10 force constants by finite differences in the DFT code (18 atoms): 1,790 s on 8 vCPUs (Intel Xeon).", "HSE06-D3(BJ) single point, with a search for lower electronic states (129 atoms): 151 s on 16 vCPUs (AMD EPYC).", "ωB97M-V single point, with a search for lower electronic states (129 atoms): 1,795 s on 16 vCPUs (Intel Xeon).", "r²SCAN+rVV10 search for saddles and their ends in the DFT code, with the learned potential PET-MAD choosing the steps (129 atoms): 691 s on 16 vCPUs (AMD EPYC)."]}